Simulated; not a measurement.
{"formula": "Sr2PdAmO6", "space_group": "P2_1/c", "property": "band gap", "method": {"name": "HSE06, without phonons or spin–orbit coupling", "program": "our DFT code", "known_error": "We have no test on such magnets, and in our tests on four magnetic dioxides of actinides HSE06 missed the measured gap by 0.3 eV on average."}, "notes": ["The least direct gap is taken within one spin.", "With americium this gap may depend on the code: in our one test, of its diiodide, VASP's was 0.4 eV narrower than our DFT code's.", "HSE06 with spin–orbit coupling isn't set up here for magnets.", "Spin–orbit coupling, which is left out, splits a partly filled f shell, and may change this gap markedly.", "Coordinates of k are in the reciprocal axes of the conventional cell.", "The remaining notes are on the crystal's structure and ground state.", "Nearly all the compounds of Am from which the hull is built are copies of like elements' compounds, so a missing competing phase is likelier than usual.", "A partly filled 5f shell has several states in r²SCAN, and a calculation can end in one that is up to 0.1 eV per atom above the lowest, with another gap and another ranking of the magnetic orders. In our tests against measurement, r²SCAN bound trivalent americium too weakly, by about 0.8 eV for each Am atom, and tetravalent by 0.4. So it can make americium divalent where it really isn't.", "The ground state's moments on americium are the spins alone, without the orbital moments that spin–orbit coupling brings. In trivalent americium, the usual kind, the orbital moment cancels the spin, so americium may really have no moment.", "r²SCAN puts the filled 5f levels of americium too high and the empty ones too low, which can close a gap, and then makes its magnetic order unreliable.", "Without a U, r²SCAN can turn an insulating oxide or halide with moments into a metal.", "r²SCAN can give a metal moments that are too large, or that the real one lacks, and can choose the wrong order."], "caution": "Some of these results are doubtful; see the notes after them.", "values": {"band_gap_eV": 1.53, "gap_type": "indirect", "valence_top_at": "Γ", "conduction_bottom_at": "zone-boundary point k = (0.5, 0, 0)", "least_direct_gap_eV": 1.84, "least_direct_gap_at": "zone-boundary point k = (0, 0, 0.5)", "band_gap_with_spin_orbit_eV": null}, "structure": {"cell": {"a": 5.8, "b": 5.85, "c": 9.92, "beta": 124.96}, "sites": [["Sr", "4e", 0.2387, 0.0362, 0.7479], ["Pd", "2a", 0, 0, 0], ["Am", "2d", 0.5, 0, 0.5], ["O", "4e", 0.1642, 0.2225, 0.4604], ["O", "4e", 0.234, 0.707, 0.4604], ["O", "4e", 0.3177, 0.0192, 0.2407]], "relaxed_in": "r²SCAN", "starting_structure": "a guess, made by putting other elements into another crystal's structure, with its cell estimated from like compounds, by learned potentials and a fit to DFT's volumes"}, "ground_state": {"method": "r²SCAN", "program": "our DFT code", "energy_above_hull_meV_per_atom": 12, "band_gap_eV": 0.0, "band_gap_with_spin_orbit_eV": 0.0, "magnetic_order": "ferromagnetic"}, "notes_on_the_results": {"notes": ["Both edges belong to the majority spin.", "HSE06 can hold up moments and open a false gap in a compound of a 4d or 5d metal that is really a metal, as many ruthenates and molybdates are.", "The structure was relaxed as a metal's, since r²SCAN leaves it no gap."]}, "run_times": {"this_property": ["Our DFT code, HSE06 single point with band energies, 2 runs (20 atoms, 60 k-points, bands at 8 k-points, spin-polarised): 17 to 20 min each on 16 vCPUs (Intel Xeon).", "Our DFT code, PBEsol+U single point, 2 runs (20 atoms, 8 k-points, spin-polarised): 16 to 31 s each on 4 vCPUs (Intel Xeon).", "Our DFT code, PBEsol+U search for the lowest filling of the orbitals (20 atoms, 8 k-points, spin-polarised, light settings): 74 s on 4 vCPUs (Intel Xeon).", "Together these used 10 vCPU-hours."]}}